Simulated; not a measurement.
{"formula": "Mg2SiO4", "space_group": "Fd-3m", "property": "elastic stiffness", "method": {"name": "r²SCAN, from the stresses under strains of about 1% with the atoms relaxed, at 0 K", "program": "dft", "known_error": "In our tests of r²SCAN on semiconductors and insulators without moments, the bulk modulus was typically 6% from the measured one (167 crystals), and the shear modulus 4%, mostly too high (57)."}, "notes": ["The constants are the independent ones, in Voigt's notation.", "The first three moduli are a polycrystal's, as Hill's means of Reuss's and Voigt's bounds, and they give the sound speeds and the Debye temperature. The hydrostatic bulk modulus is a single crystal's, in the limit of zero pressure. The minimum conductivity is Cahill's estimate of what vibrations alone would carry in the same solid fully disordered, at high temperature, and isn't the crystal's.", "An elastically stable crystal can still have unstable vibrations.", "The remaining notes are on the crystal's structure and ground state.", "A real form can lie above another if it is made at high pressure or temperature. DFT can also misrank two forms, as r²SCAN puts rutile above anatase, and hcp Co above bcc.", "The gap in r²SCAN is typically 20 to 30% too narrow, by our tests."], "values": {"bulk_modulus_GPa": 191, "shear_modulus_GPa": 129, "young_modulus_GPa": 316, "poisson_ratio": 0.23, "elastically_stable": true, "elastic_constants_GPa": {"C11": 344, "C12": 115, "C44": 140}, "density_g_per_cm3": 3.57, "hydrostatic_bulk_modulus_GPa": 191, "bulk_modulus_bounds_GPa": [191, 191], "shear_modulus_bounds_GPa": [128, 129], "universal_anisotropy_index": 0.05, "bulk_over_shear_modulus": 1.49, "young_moduli_along_x_y_z_GPa": [286, 286, 286], "linear_compressibilities_along_x_y_z_per_TPa": [1.74, 1.74, 1.74], "longitudinal_sound_speed_km_per_s": 10.1, "transverse_sound_speed_km_per_s": 6.01, "mean_sound_speed_km_per_s": 6.65, "debye_temperature_K": 940, "minimum_lattice_thermal_conductivity_W_per_m_K": 2.8}, "measured": ["The measured bulk modulus is 185 GPa, by Brillouin spectroscopy, on a single crystal (Jackson et al., American Mineralogist, 2000).", "The measured isotropic shear modulus is 120.4 GPa, by Brillouin spectroscopy, on a single crystal (Jackson et al., American Mineralogist, 2000).", "The measured longitudinal speed of sound is 9.86 km/s, at room temperature, by ultrasonic interferometry, on a polycrystal (Li, American Mineralogist, 2003).", "The measured transverse speed of sound is 5.78 km/s, at room temperature, by ultrasonic interferometry, on a polycrystal (Li, American Mineralogist, 2003).", "The measured elastic constants are C₁₁ = 327 GPa, C₁₂ = 112 GPa and C₄₄ = 126 GPa, at room temperature, by Brillouin spectroscopy, on a single crystal (Weidner et al., Journal of Geophysical Research, 1984).", "Crystals usually soften as they warm, so a modulus that is measured at room temperature tends to lie below the true one at 0 K.", "Measured: C11 327 GPa (γ, ringwoodite, spinel, 298 K).", "Measured: C12 114 GPa (ringwoodite (γ), single crystal, Brillouin scattering).", "Measured: C44 126 GPa (γ, ringwoodite, spinel, 298 K).", "Measured: C44 126 GPa (γ, spinel type (ringwoodite)).", "Measured: Debye temperature 904 K (spinel, 298 K, from elastic constants, from room-temperature elastic moduli).", "Measured: Debye temperature 1019 K (spinel, calorimetric, from heat capacity at 350-700 K).", "Measured on Mg2SiO4 (forsterite, Pnma): Poisson's ratio 0.242.", "Measured on Mg2SiO4 (olivine, Pnma): Poisson's ratio 0.24 (single crystal, 298 K, Hill average of single-crystal constants, resonance).", "Measured on Mg2SiO4 (olivine, Pnma): Poisson's ratio 0.24 (single crystal, 298 K, Hill average from single-crystal elastic constants, ultrasonic pulse).", "Measured on Mg2SiO4 (Pnma): Young's modulus 198 GPa (296 K, from the bulk modulus and Poisson's ratio measured by Chung).", "Measured on Mg2SiO4 (orthorhombic, Pnma): Young's modulus 201 GPa (polycrystal, 293 K).", "Measured on Mg2SiO4 (orthorhombic, Pnma): Young's modulus 201 GPa (293 K, polycrystal average from single-crystal data).", "Measured: bulk modulus 184 GPa (spinel, 300 K).", "Measured: bulk modulus 184 GPa (single crystal, single-crystal X-ray compression).", "Measured: density 3.55 g/cm³ (ringwoodite (γ, spinel)).", "Measured: density 3.56 g/cm³ (ringwoodite).", "Measured: longitudinal speed of sound 9.79 km/s (ringwoodite, anhydrous).", "Measured: longitudinal speed of sound 9.86 km/s (ringwoodite, 298 K, isotropic aggregate).", "Measured: longitudinal speed of sound 9.79 km/s (ringwoodite (γ), single crystal, isotropic aggregate average).", "Measured on Mg2SiO4 (Pnma): mean speed of sound 5.553 km/s (measured elastic constants).", "Measured: shear modulus 119 GPa (γ, ringwoodite, spinel, single crystal, 298 K).", "Measured: shear modulus 120 GPa (ultrasonics).", "Measured: shear modulus 119 GPa (ringwoodite).", "Measured: transverse speed of sound 5.78 km/s (ringwoodite, 298 K).", "Measured: transverse speed of sound 5.77 km/s (ringwoodite, anhydrous).", "Measured: transverse speed of sound 5.78 km/s (polycrystal, ultrasonic interferometry)."], "structure": {"origin_choice": 2, "cell": {"a": 8.061}, "sites": [["Mg", "16c", 0, 0, 0], ["Si", "8b", 0.375, 0.375, 0.375], ["O", "32e", 0.2558, 0.2558, 0.2558]], "relaxed_in": "r²SCAN", "starting_structure": "a calculated one from the Materials Project"}, "ground_state": {"method": "r²SCAN", "program": "dft", "energy_above_hull_meV_per_atom": 55, "magnetic_order": "none"}, "notes_on_the_results": {"notes": ["The remaining notes are on the crystal's structure and ground state.", "The crystal lies 55 meV per atom above another structure of this formula, a measured one (COD 9014297) in space group Pnma."]}, "run_times": {"this_property": ["r²SCAN relaxation in a fixed cell for the elastic constants, 2 runs (14 atoms, 5×5×5 k-mesh, 4 steps): 12 to 29 s each on 4 vCPUs."]}}